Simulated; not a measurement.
{"formula": "BaMgIn3", "space_group": "I-4m2", "property": "relaxed structure and formation energy", "method": {"name": "r²SCAN", "program": "dft", "known_error": "On alloys and other crystals with few anions or none in our tests, it missed measured formation enthalpies by 0.05 eV per atom and volumes by 1.5% on average. Its competing phases and elements may have used any of our builds. Put on one zero, their energies agreed within 0.13 meV per atom in nine of ten, but about one magnetic run in fifty ended in another state."}, "notes": ["A learned potential took the relaxation's first steps, and DFT finished it. No distortion of lower symmetry was looked for, except any that an order of spins or orbitals brings, so the crystal may be unstable against one.", "The hull is built from a list of measured and predicted phases of these elements, in the same method. Most of those were relaxed by a learned potential and then loosely by DFT, which in a few left the potential's cell as it was.", "The states at the Fermi level are averaged over about 0.1 eV.", "A label such as In1 counts that element's sites, in the structure's order.", "The formation energy is relative to bcc Ba, hcp Mg and tetragonal In.", "The relaxed crystal is itself among the listed phases, one from the Materials Project."], "caution": "Some of these results are doubtful; see the notes after them.", "values": {"formation_energy_eV_per_atom": -0.5, "energy_above_hull_meV_per_atom": 0, "cohesive_energy_eV_per_atom": 2.69, "band_gap_eV": 0.0, "states_at_fermi_level_per_eV_per_atom": 0.32, "unenhanced_sommerfeld_coefficient_mJ_per_K2_per_mol_of_atoms": 0.75, "density_g_per_cm3": 5.7, "volume_Å3_per_atom": 29.51, "magnetic_order": "none", "dimensions_of_bonding": 3, "is_polar": false, "nearest_neighbours_Å": {"In–In": 2.88, "Mg–In": 2.97, "Ba–In": 3.71}, "neighbours": {"Ba": "12 In (8 at 3.71 and 4 at 3.98 Å) and 4 Mg at 3.98 Å", "Mg": "8 In (4 at 2.97 and 4 at 3.42 Å) and 4 Ba at 3.98 Å [distorted cuboctahedron]", "In1": "4 In at 2.97 Å, 4 Mg at 3.42 Å and 4 Ba at 3.98 Å [distorted cuboctahedron]", "In2": "3 In (1 at 2.88 and 2 at 2.97 Å), 2 Mg at 2.97 Å and 4 Ba at 3.71 Å"}, "lowest_mixture_of_other_formulas": [{"formula": "Ba2MgIn7", "space_group": "P-4m2", "share_of_atoms": 0.5, "formation_energy_eV_per_atom": -0.505, "structure_is_from": "Alexandria"}, {"formula": "Ba2Mg3In5", "space_group": "P-4m2", "share_of_atoms": 0.5, "formation_energy_eV_per_atom": -0.463, "structure_is_by_analogy": true}], "energy_above_that_mixture_meV_per_atom": -16}, "structure": {"cell": {"a": 4.831, "c": 12.646}, "sites": [["Ba", "2a", 0, 0, 0], ["Mg", "2c", 0, 0.5, 0.25], ["In", "2d", 0, 0.5, 0.75], ["In", "4e", 0, 0, 0.3862]], "relaxed_in": "r²SCAN", "before_relaxation": {"source": "a calculated one from the Materials Project", "space_group": "I-4m2", "cell": {"a": 4.844, "c": 12.626}, "sites": [["Ba", "2a", 0, 0, 0], ["Mg", "2c", 0, 0.5, 0.25], ["In", "2d", 0, 0.5, 0.75], ["In", "4e", 0, 0, 0.386]]}}, "notes_on_the_results": {"notes": ["Learned potentials relaxed some other structures of this formula and put them higher, and DFT didn't calculate them, so one may still be lower. The nearest is in space group I4mm, and is estimated to lie about 40 meV per atom higher.", "No moments survive from a start with parallel spins."]}, "run_times": {"relaxation_and_ground_state": ["The learned potential PET-MAD, first guess at the structure, which DFT may not use (5 atoms): 9 s on 4 vCPUs (AMD EPYC).", "r²SCAN single point, 4 runs (5 atoms): from 6 s (200 k-points, light settings) to 13 s (576 k-points) on 4 vCPUs (AMD EPYC), summing to 37 s.", "r²SCAN relaxation (5 atoms, 243 k-points, 5 steps): 13 s on 4 vCPUs (AMD EPYC).", "r²SCAN single point with band energies (5 atoms, 288 k-points, bands at 153 k-points): 14 s on 4 vCPUs (AMD EPYC).", "Together these used 4.9 vCPU-minutes."]}}